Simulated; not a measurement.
{"formula": "Ag2Se", "space_group": "Pnma", "property": "core-level binding energy in X-ray photoemission", "of": {"line": "Se 3d5/2"}, "method": {"name": "HSE06 without the valence electrons' spin–orbit coupling, with a core electron taken out of one atom in a supercell of 48 atoms, and the valence electrons relaxed (ΔSCF)", "program": "dft", "known_error": "In our tests without moments, this calculation in HSE06 put 15 measured lines of elements past Ti too low by 0.4 to 2.8 eV, so only differences between one element's crystals should be set against measurements."}, "notes": ["Counted from the valence band's top, an energy tells as much of that top as of the atom's charge, and a spectrum that is counted from the Fermi level would lie higher.", "The energies are the calculation's own, with no measured line to set their scale. In the supercell, the DFT code's search for a lower state of the electrons was off. Satellites, vibrations and surfaces are left out.", "The remaining notes are on the crystal's structure and ground state.", "r²SCAN puts Cu's and Ag's filled d levels too high, so such a compound's gap is typically 0.6 to 1.1 eV too narrow, and can close."], "caution": "Some of these results are doubtful; see the notes after them.", "structure": {"cell": {"a": 7.163, "b": 4.887, "c": 6.993}, "sites": [["Ag", "4c", 0.0763, 0.25, 0.2012], ["Ag", "4c", 0.3899, 0.25, 0.9292], ["Se", "4c", 0.2823, 0.25, 0.5307]], "relaxed_in": "r²SCAN", "starting_structure": "a calculated one from the Open Quantum Materials Database"}, "values": {"binding_energy_from_the_valence_band_top_eV": null, "counted_from": "the valence band's top"}, "ground_state": {"method": "r²SCAN", "program": "dft", "energy_above_hull_meV_per_atom": 9, "magnetic_order": "none"}, "notes_on_the_results": {"notes": ["The hole leaves the supercell charged, and the permittivity with which that is corrected for couldn't be calculated. So the energies are too low, by up to about 1.5 eV in a supercell of the usual size, and aren't counted as this crystal's values. The range over the sites needs no such correction.", "These are the figures that aren't counted. Se 52.71 eV. The same calculation in plain r²SCAN gives 53.95 eV. Part of that difference is the core's own, and alike in all of the element's crystals.", "The remaining notes are on the crystal's structure and ground state.", "The crystal lies 9 meV per atom above another structure of this formula, a measured one (COD 2230972) in space group P2_12_12_1."]}, "run_times": {"this_property": ["HSE06 single point (12 atoms, 32 k-points): 25 s on 16 vCPUs (AMD EPYC).", "HSE06 ΔSCF core-level binding energy from a ground state and a spin-polarised core-hole run (48 atoms, 2×2×2 k-mesh): 61 min on 32 vCPUs (AMD EPYC).", "r²SCAN single point (12 atoms, 32 k-points): 10 s on 4 vCPUs (AMD EPYC).", "r²SCAN ΔSCF core-level binding energy from a ground state and a spin-polarised core-hole run (48 atoms, 2×2×2 k-mesh): 1.8 min on 16 vCPUs (AMD EPYC).", "Together these used 33 vCPU-hours."]}}